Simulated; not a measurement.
{"formula": "AgPdF3", "space_group": "P2_1/m", "property": "dielectric response", "method": {"name": "r²SCAN perturbation theory, at 0 K", "program": "dft", "known_error": "In our tests against measurements, in r²SCAN, electronic permittivities under 5, in transition metals' compounds, were typically 10% off (4 crystals), and static ones under 20 were 4% off (85, mostly measured at room temperature)."}, "notes": ["In our tests on crystals that have gaps under 1.5 eV and no Pb or Bi, the electronic permittivity was up to 40% off.", "The indices and the reflectance, at normal incidence, hold well below the gap and above the vibrations, and the polarisability is by Clausius and Mossotti's relation. A single permittivity is a mean over directions, and the single index and the reflectance follow from the mean electronic permittivity. The principal indices are listed lowest first, and the birefringence is their spread.", "Tensors have x along a and y in the plane of a and b, and a Born tensor is that of the atom at its site's listed position, with a row for each direction of the field. An element's sites are numbered in the structure's order.", "The listed frequencies are harmonic, at Γ and transverse, with each degenerate set given once. Stability away from Γ wasn't calculated.", "The remaining notes are on the crystal's structure and ground state.", "r²SCAN puts Cu's and Ag's filled d levels too high, so such a compound's gap is typically 1 to 2 eV too narrow, and can close."], "caution": "Some of these results are doubtful; see the notes after them.", "structure": {"cell": {"a": 4.33, "b": 6.733, "c": 4.87, "beta": 96.83}, "sites": [["Ag", "2e", 0.3366, 0.25, 0.413], ["Pd", "2a", 0, 0, 0], ["F", "2e", 0.8316, 0.25, 0.8203], ["F", "4f", 0.2878, 0.5182, 0.7202]], "relaxed_in": "r²SCAN", "starting_structure": "a calculated one from the Alexandria database"}, "values": {"static_permittivity": 7.2, "electronic_permittivity": 4.65, "ionic_permittivity": 2.55, "refractive_index": 2.16, "principal_refractive_indices": [1.995, 2.225, 2.239], "birefringence": 0.244, "reflectance_below_the_gap": 0.134, "electronic_polarisability_Å3_per_formula_unit": 9.23, "static_permittivity_tensor": [[7.44, 0, -0.54], [0, 6.95, 0], [-0.54, 0, 7.21]], "electronic_permittivity_tensor": [[4.5, 0, -0.49], [0, 5.01, 0], [-0.49, 0, 4.44]], "born_charges_e": [{"site": "Ag", "mean": 1.41, "tensor": [[1.35, 0, -0.14], [0, 1.38, 0], [-0.03, 0, 1.5]]}, {"site": "Pd", "mean": 1.63, "tensor": [[1.75, -0.44, -1.25], [-0.77, 1.51, -0.92], [-1.1, -0.53, 1.63]]}, {"site": "F1", "mean": -0.9, "tensor": [[-0.37, 0, -0.15], [0, -1.76, 0], [-0.2, 0, -0.56]]}, {"site": "F2", "mean": -1.07, "tensor": [[-1.37, -0.02, 0.77], [-0.06, -0.56, 0.05], [0.67, -0.18, -1.28]]}], "infrared_active_frequencies_cm-1": [92, 105, 114, 121, 121, 177, 193, 202, 254, 265, 290, 458, 500, 506, 513], "permittivity_that_each_adds": [0.77, 0.08, 0.24, 0.04, 0.5, 0.01, 0.02, 0.08, 0.01, 0.08, 0.04, 0.04, 0.03, 0.15, 0.45], "other_optical_frequencies_cm-1": [46, 83, 108, 108, 127, 152, 188, 260, 333, 448, 489, 494], "highest_polar_longitudinal_frequency_cm-1": 579}, "ground_state": {"method": "r²SCAN", "program": "dft", "energy_above_hull_meV_per_atom": 7, "magnetic_order": "none"}, "notes_on_the_results": {"notes": ["The k-mesh may be coarse for the vibrations. It wasn't refined further, since a small error in their forces would change the static permittivity by under 4%.", "The least direct gap is only 0.76 eV in r²SCAN, whose gaps are usually too narrow, so the electronic permittivity and the figures that grow with it may be too large. In our tests r²SCAN's ε∞ was 7% above measurement in GaAs, but 29% in Cu₂O, whose band edge has d states.", "Of the 2.55 that the ions add to the mean permittivity, 0.77 comes from the vibration at 92 cm⁻¹ (kinetic energy 59% Ag, 22% Pd and 19% F), 0.50 from that at 121 cm⁻¹ (58% Ag, 23% Pd and 19% F) and 0.45 from that at 513 cm⁻¹ (72% F and 28% Pd). The polar vibrations' mean frequency, weighted by what each adds and taken over inverse squares, is 126 cm⁻¹.", "The lowest optical vibration's kinetic energy is 80% Ag and 20% F, and the highest one's 72% F and 28% Pd.", "The structure's symmetry forbids piezoelectricity."]}, "run_times": {"this_property": ["r²SCAN DFPT Γ-point phonons, permittivity and Born charges with their ground state (10 atoms, 252 k-points, further k-points of its own for the field's response): 98 s on 16 vCPUs (Intel Xeon)."]}}